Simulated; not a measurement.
{"material": "La₃Sn₇ on AlGaAs₂(110)", "family": "metallic compounds on III–V and II–VI semiconductors", "design": {"semiconductor": "AlGaAs2", "face": "(110)", "contact": "La3Sn7"}, "name": "La₃Sn₇ on AlGaAs₂(110)", "semiconductor": "AlGaAs2", "semiconductor_face": "(110)", "contact": "La3Sn7", "contact_structure": "relaxed from COD 1563210", "contact_space_group": "Cmmm", "spin": "none, so any magnetic order is left out", "terminating_element": null, "segregated_element": null, "method": "Periodic cells of alternating semiconductor and contact, each with two interfaces and its own orientation of the contact, which takes the strain. The learned potential PET-MAD chose each cell's endings and arrangement. Our DFT code then relaxed all but the semiconductor's middle in r²SCAN (PAW, 480 eV). A barrier joins r²SCAN's Fermi level to the bulk's HSE06 band edges through the electrostatic potential in that middle, with spin–orbit coupling in the valence edge. It and the interface energy are means of the cell's two interfaces. The interface energy is against the bulk semiconductor and the strained contact, whose strain energy is the learned potential's, at the chemical potentials given, which are in the middle of any range that is left free, and against the pure element for any added atoms. That with no reservoir has each cell at the potentials that favour it least, of those that the two crystals allow with the difference between the two mixed elements held as given. A relaxation has settled once its forces are under 0.12 eV/Å and the next step promises under 0.03 eV, or once they are under 0.35 eV/Å and two steps have gained under 0.03 eV.", "check_against_measurements": {"summary": "This method failed its comparison with measurements on such contacts. Against 47 published barriers of cleanly laid contacts on III–V crystals, nearly all pure metals and two on an antimony-covered face, it was 0.30 eV off (root mean square), and 0.19 eV too low on average. The difference between two contacts on one crystal was 0.22 eV off, which is worse than the 0.17 eV of predicting none, though the difference between two semiconductors under one metal did beat that. These compounds, the ordered alloys and interface energies are unchecked. So these values are this method's, and aren't known to be a real contact's.", "properties": {}}, "notes": ["arsenic's chemical potential is against its layers as r²SCAN relaxed them, which lie much further apart than in grey arsenic", "every interface is clean and at 0 K; the search lets the outer 3 to 4 Å of each crystal mix, which for a reactive metal can take up most or all of the contact, as that may be only 11 Å thick", "the search is short and can miss the lowest arrangement, and the barriers have no image lowering or band bending", "the k-mesh is shifted to leave out the zone's centre, so states at a band's very edge aren't sampled; a negative barrier means that the Fermi level lies in the band, and its size is rough", "VASP supplied the band edges' small steps from the k-mesh to the true extrema, and the spin–orbit shift", "the two mixed elements' chemical potentials differ as the energies of formation of AlAs and GaAs do, or as nearly as the contact allows", "AlGaAs₂ is an ordered crystal, which stands for the alloy with equal parts", "a parent compound's calculated gap is 0.2 to 0.4 eV too narrow, so this crystal's is probably narrower than the real alloy's"], "caution": "Some of these results are doubtful; see the notes after them.", "electron_barrier_eV": 1.08, "hole_barrier_eV": 0.66, "hse06_band_gap_eV": 1.74, "interface_energy_J_per_m2": 0.12, "interface_energy_with_no_reservoir_J_per_m2": 0.81, "values_are": "means over the cells", "cells_without_a_result": 0, "barrier_standard_error_eV": 0.14, "barrier_standard_error_is": "from the 0.14 eV by which such a contact's cells usually scatter", "chemical_potentials_against_the_elements_eV": {"Al": -0.79, "Ga": -0.45, "As": -0.45, "La": -1.26, "Sn": -0.54}, "cells": [{"contact_face": "(010)", "contact_strains_percent": [6.7, -0.9], "area_angstrom2": 113.8, "formula": "Al35As78Ga40La26Sn45", "electron_barrier_eV": 1.08, "hole_barrier_eV": 0.66, "interface_energy_J_per_m2": 0.12, "rough_electron_barriers_at_the_semiconductors_upper_and_lower_faces_from_the_field_in_its_middle_eV": [1.15, 1.01], "k_mesh": [4, 2, 1], "largest_force_eV_per_angstrom": 0.08, "relaxation_settled": true, "thickest_mixed_layer_angstrom": 1.5, "contact_atoms": 71, "contact_atoms_over_3.6_angstrom_from_the_semiconductors": 53, "structure_from_the_learned_potential": {"lattice_angstrom": [[4.015, 5.667, 0.0], [-12.044, 11.333, 0.0], [1.577, 2.017, 49.548]], "species": ["Sn", "Sn", "Sn", "Sn", "Sn", "Sn", "Sn", "Sn", "Sn", "Sn", "La", "La", "La", "La", "La", "As", "Ga", "Ga", "As", "As", "As", "Ga", "As", "La", "As", "Ga", "Ga", "Al", "As", "Al", "Al", "As", "As", "As", "Al", "Al", "As", "As", "As", "As", "As", "As", "Ga", "Ga", "Ga", "Ga", "Ga", "Al", "Al", "Al", "Al", "Al", "As", "As", "As", "As", "As", "Ga", "As", "Ga", "As", "Ga", "As", "Ga", "As", "Ga", "As", "Al", "Al", "Al", "Al", "Al", "As", "As", "As", "As", "As", "Ga", "As", "Ga", "As", "Ga", "As", "Ga", "As", "Ga", "As", "Al", "Al", "Al", "Al", "Al", "As", "As", "As", "As", "As", "Ga", "As", "Ga", "As", "Ga", "As", "Ga", "As", "Ga", "As", "Al", "Al", "Al", "Al", "Al", "As", "As", "As", "As", "As", "Ga", "As", "Ga", "As", "Ga", "As", "Ga", "As", "Ga", "As", "As", "As", "As", "As", "As", "Al", "Al", "Al", "Al", "Al", "Ga", "Ga", "Ga", "Ga", "Ga", "As", "As", "As", "As", "As", "As", "As", "Al", "As", "As", "As", "Al", "Al", "Al", "Al", "Ga", "Ga", "As", "Ga", "Ga", "As", "As", "As", "Ga", "As", "As", "As", "La", "La", "La", "Sn", "La", "La", "Sn", "Sn", "Sn", "Sn", "Sn", "Sn", "Sn", "Sn", "Sn", "La", "La", "La", "La", "La", "Sn", "Sn", "Sn", "Sn", "Sn", "Sn", "Sn", "Sn", "Sn", "Sn", "Sn", "Sn", "Sn", "Sn", "Sn", "La", "La", "La", "La", "La", "Sn", "Sn", "Sn", "Sn", "Sn", "Sn", "Sn", "Sn", "Sn", "Sn", "La", "La", "La", "La", "La"], "cartesian_positions_angstrom": [[-8.796, 15.459, -19.732], [-8.009, 10.886, -19.732], [-3.193, 11.999, -19.642], [-1.577, 3.089, -19.548], [-2.314, 7.547, -19.324], [-7.579, 8.612, -17.865], [2.766, 6.206, -17.623], [-8.422, 13.316, -17.647], [-2.002, 5.183, -17.469], [-2.796, 9.944, -17.528], [-5.811, 11.536, -16.902], [-4.631, 7.094, -16.836], [-10.122, 10.514, -16.674], [0.003, 8.012, -16.483], [0.491, 3.248, -16.381], [-8.837, 15.536, -15.836], [-7.926, 8.626, -15.178], [0.093, 5.724, -14.35], [-10.107, 12.635, -14.301], [2.111, 7.471, -14.277], [-5.769, 7.796, -14.256], [-3.77, 5.525, -14.326], [-2.022, 7.368, -14.214], [-2.917, 10.531, -14.298], [-5.676, 12.608, -14.174], [-7.971, 11.19, -14.232], [3.843, 5.705, -13.943], [-10.085, 14.06, -12.195], [0.047, 4.32, -12.198], [-5.952, 14.097, -12.159], [-2.002, 2.941, -12.122], [-4.08, 4.324, -12.099], [-8.053, 15.456, -12.075], [-8.029, 9.981, -12.046], [-6.006, 8.602, -11.962], [-2.018, 8.411, -11.934], [-3.984, 9.883, -11.749], [2.044, 7.12, -10.121], [-10.079, 12.742, -10.102], [-6.024, 12.777, -10.062], [-6.034, 7.104, -10.014], [-1.951, 6.995, -9.99], [0.089, 5.631, -10.092], [-8.04, 16.938, -10.076], [-4.034, 5.68, -10.034], [-8.049, 11.369, -10.028], [-4.013, 11.373, -9.876], [-1.989, 2.815, -8.06], [-10.047, 14.138, -8.057], [-1.989, 8.488, -8.026], [-6.035, 14.176, -8.037], [-6.027, 8.516, -8.012], [0.018, 4.237, -8.052], [-4.003, 4.231, -8.042], [-8.051, 15.569, -8.033], [-8.039, 9.923, -8.035], [-4.005, 9.888, -7.959], [-8.029, 11.333, -6.022], [-6.022, 12.756, -6.022], [-4.015, 5.667, -6.022], [-2.007, 7.089, -6.022], [-4.015, 11.333, -6.022], [-6.022, 7.089, -6.022], [4.015, 5.667, -6.022], [-10.037, 12.756, -6.022], [0.0, 5.667, -6.022], [2.007, 7.089, -6.022], [-6.022, 14.167, -4.015], [-2.007, 8.5, -4.015], [-6.022, 8.5, -4.015], [2.007, 2.833, -4.015], [-2.007, 2.833, -4.015], [-8.029, 9.911, -4.015], [-4.015, 4.245, -4.015], [-4.015, 9.911, -4.015], [-8.029, 15.578, -4.015], [0.0, 4.245, -4.015], [-8.029, 11.333, -2.007], [-6.022, 12.756, -2.007], [-4.015, 5.667, -2.007], [-2.007, 7.089, -2.007], [-4.015, 11.333, -2.007], [-6.022, 7.089, -2.007], [4.015, 5.667, -2.007], [-10.037, 12.756, -2.007], [0.0, 5.667, -2.007], [2.007, 7.089, -2.007], [-6.022, 14.167, 0.0], [-2.007, 8.5, 0.0], [-6.022, 8.5, 0.0], [2.007, 2.833, 0.0], [-2.007, 2.833, 0.0], [-8.029, 9.911, 0.0], [-4.015, 4.245, 0.0], [-4.015, 9.911, 0.0], [-8.029, 15.578, 0.0], [0.0, 4.245, 0.0], [-8.029, 11.333, 2.007], [-6.022, 12.756, 2.007], [-4.015, 5.667, 2.007], [-2.007, 7.089, 2.007], [-4.015, 11.333, 2.007], [-6.022, 7.089, 2.007], [4.015, 5.667, 2.007], [-10.037, 12.756, 2.007], [0.0, 5.667, 2.007], [2.007, 7.089, 2.007], [-6.022, 14.167, 4.015], [-2.007, 8.5, 4.015], [-6.022, 8.5, 4.015], [2.007, 2.833, 4.015], [-2.007, 2.833, 4.015], [-8.029, 9.911, 4.015], [-4.015, 4.245, 4.015], [-4.015, 9.911, 4.015], [-8.029, 15.578, 4.015], [0.0, 4.245, 4.015], [-8.029, 11.333, 6.022], [-6.022, 12.756, 6.022], [-4.015, 5.667, 6.022], [-2.007, 7.089, 6.022], [-4.015, 11.333, 6.022], [-6.022, 7.089, 6.022], [4.015, 5.667, 6.022], [-10.037, 12.756, 6.022], [0.0, 5.667, 6.022], [2.007, 7.089, 6.022], [-4.034, 4.198, 7.992], [-8.033, 9.9, 8.01], [0.001, 4.252, 8.034], [-4.026, 9.908, 8.04], [-8.017, 15.596, 8.047], [-10.028, 14.19, 8.01], [-1.999, 2.825, 8.039], [-6.027, 8.488, 8.041], [-2.036, 8.473, 8.042], [-6.027, 14.158, 8.045], [-8.04, 11.353, 9.981], [-4.063, 5.584, 9.998], [-0.0, 5.678, 10.047], [-4.017, 11.336, 10.052], [-7.995, 17.041, 10.058], [-10.015, 12.814, 10.025], [-2.06, 7.017, 10.033], [-6.022, 7.076, 10.06], [2.019, 7.105, 10.072], [-6.03, 12.762, 10.082], [-8.049, 9.869, 11.933], [-0.092, 9.774, 11.969], [-10.014, 14.298, 11.992], [-3.996, 9.871, 12.051], [0.007, 4.331, 12.089], [-7.991, 15.68, 12.109], [-6.026, 8.494, 12.079], [-1.974, 2.863, 12.086], [-2.08, 8.317, 12.101], [-6.061, 14.158, 12.13], [-8.052, 11.451, 13.732], [-4.283, 5.633, 13.85], [-9.958, 12.998, 14.015], [-11.896, 11.524, 14.093], [-4.021, 11.137, 14.153], [-2.173, 6.909, 14.184], [-6.054, 12.797, 14.19], [-6.046, 7.294, 14.202], [0.083, 5.604, 14.254], [2.056, 7.346, 14.238], [-0.877, 9.658, 15.668], [-8.348, 10.086, 15.879], [-3.561, 8.66, 16.299], [-2.1, 4.569, 16.333], [-4.073, 12.955, 16.523], [-6.958, 15.749, 16.548], [-8.56, 12.872, 16.622], [2.148, 5.757, 16.66], [0.478, 2.904, 17.452], [-6.085, 10.506, 17.503], [-0.469, 7.438, 17.565], [-5.199, 5.838, 17.604], [-11.201, 11.819, 18.978], [-6.462, 12.76, 19.423], [-5.712, 8.382, 19.499], [0.0, 4.99, 19.512], [-0.769, 9.465, 19.743], [-2.838, 6.669, 19.999], [-3.546, 11.19, 20.095], [-8.62, 10.012, 19.912], [-9.189, 14.676, 20.055], [2.072, 7.819, 20.027], [-5.212, 6.137, 22.35], [-6.132, 10.649, 22.081], [-6.819, 15.227, 22.33], [0.422, 2.756, 22.294], [-0.388, 7.204, 22.301], [-3.232, 8.902, 22.321], [-4.065, 13.535, 22.325], [-8.948, 12.314, 22.272], [2.449, 5.571, 22.362], [-2.415, 4.408, 22.318], [-5.65, 8.339, 24.708], [-6.402, 13.006, 24.655], [-11.244, 11.801, 24.737], [-0.004, 4.977, 24.739], [-0.818, 9.531, 24.657], [-3.702, 11.173, 24.615], [-8.357, 10.181, 24.692], [-9.246, 14.628, 24.71], [1.988, 7.816, 24.715], [-2.782, 6.687, 24.686], [-3.172, 8.953, 27.017], [-4.048, 13.468, 26.975], [-8.859, 12.395, 27.082], [2.393, 5.582, 27.12], [-2.414, 4.422, 27.067], [-6.0, 10.683, 27.102], [-6.843, 15.173, 27.05], [0.381, 2.734, 27.119], [-0.389, 7.245, 27.179], [-5.21, 6.108, 27.024], [-3.551, 11.221, 29.293], [-8.462, 10.085, 29.299], [-9.263, 14.656, 29.425], [2.033, 7.879, 29.465], [-2.833, 6.687, 29.376]]}, "structure_relaxed_in_r2scan": {"lattice_angstrom": [[4.015, 5.667, 0.0], [-12.044, 11.333, 0.0], [1.596, 2.041, 49.725]], "species": ["Sn", "Sn", "Sn", "Sn", "Sn", "Sn", "Sn", "Sn", "Sn", "Sn", "La", "La", "La", "La", "La", "As", "Ga", "Ga", "As", "As", "As", "Ga", "As", "La", "As", "Ga", "Ga", "Al", "As", "Al", "Al", "As", "As", "As", "Al", "Al", "As", "As", "As", "As", "As", "As", "Ga", "Ga", "Ga", "Ga", "Ga", "Al", "Al", "Al", "Al", "Al", "As", "As", "As", "As", "As", "Ga", "As", "Ga", "As", "Ga", "As", "Ga", "As", "Ga", "As", "Al", "Al", "Al", "Al", "Al", "As", "As", "As", "As", "As", "Ga", "As", "Ga", "As", "Ga", "As", "Ga", "As", "Ga", "As", "Al", "Al", "Al", "Al", "Al", "As", "As", "As", "As", "As", "Ga", "As", "Ga", "As", "Ga", "As", "Ga", "As", "Ga", "As", "Al", "Al", "Al", "Al", "Al", "As", "As", "As", "As", "As", "Ga", "As", "Ga", "As", "Ga", "As", "Ga", "As", "Ga", "As", "As", "As", "As", "As", "As", "Al", "Al", "Al", "Al", "Al", "Ga", "Ga", "Ga", "Ga", "Ga", "As", "As", "As", "As", "As", "As", "As", "Al", "As", "As", "As", "Al", "Al", "Al", "Al", "Ga", "Ga", "As", "Ga", "Ga", "As", "As", "As", "Ga", "As", "As", "As", "La", "La", "La", "Sn", "La", "La", "Sn", "Sn", "Sn", "Sn", "Sn", "Sn", "Sn", "Sn", "Sn", "La", "La", "La", "La", "La", "Sn", "Sn", "Sn", "Sn", "Sn", "Sn", "Sn", "Sn", "Sn", "Sn", "Sn", "Sn", "Sn", "Sn", "Sn", "La", "La", "La", "La", "La", "Sn", "Sn", "Sn", "Sn", "Sn", "Sn", "Sn", "Sn", "Sn", "Sn", "La", "La", "La", "La", "La"], "cartesian_positions_angstrom": [[-8.81, 15.454, -19.759], [-8.057, 10.838, -19.714], [-3.242, 11.946, -19.655], [-1.585, 3.043, -19.656], [-2.334, 7.512, -19.384], [-7.587, 8.572, -17.848], [2.744, 6.187, -17.66], [-8.418, 13.362, -17.623], [-2.034, 5.127, -17.57], [-2.832, 9.878, -17.537], [-5.8, 11.522, -16.941], [-4.689, 6.985, -16.871], [-10.134, 10.549, -16.718], [-0.011, 7.999, -16.514], [0.483, 3.25, -16.363], [-8.832, 15.561, -15.828], [-7.91, 8.667, -15.188], [0.086, 5.717, -14.342], [-10.125, 12.635, -14.27], [2.111, 7.457, -14.274], [-5.798, 7.796, -14.258], [-3.753, 5.512, -14.321], [-2.018, 7.376, -14.216], [-2.962, 10.588, -14.306], [-5.676, 12.602, -14.158], [-8.004, 11.221, -14.178], [3.838, 5.694, -13.907], [-10.096, 14.076, -12.182], [0.05, 4.351, -12.174], [-5.95, 14.097, -12.138], [-1.988, 2.946, -12.133], [-4.066, 4.334, -12.089], [-8.048, 15.45, -12.049], [-8.025, 9.98, -12.012], [-6.009, 8.583, -11.952], [-1.994, 8.411, -11.949], [-3.986, 9.861, -11.754], [2.048, 7.13, -10.118], [-10.08, 12.751, -10.092], [-6.016, 12.771, -10.053], [-6.028, 7.096, -10.005], [-1.946, 7.008, -9.989], [0.091, 5.639, -10.072], [-8.04, 16.948, -10.061], [-4.019, 5.681, -10.027], [-8.052, 11.379, -10.012], [-4.006, 11.367, -9.89], [-1.983, 2.822, -8.057], [-10.049, 14.146, -8.05], [-1.986, 8.492, -8.026], [-6.031, 14.178, -8.035], [-6.026, 8.516, -8.013], [0.021, 4.25, -8.04], [-3.999, 4.24, -8.037], [-8.047, 15.575, -8.029], [-8.036, 9.929, -8.03], [-4.004, 9.895, -7.966], [-8.029, 11.333, -6.022], [-6.022, 12.756, -6.022], [-4.015, 5.667, -6.022], [-2.007, 7.089, -6.022], [-4.015, 11.333, -6.022], [-6.022, 7.089, -6.022], [4.015, 5.667, -6.022], [-10.037, 12.756, -6.022], [0.0, 5.667, -6.022], [2.007, 7.089, -6.022], [-6.022, 14.167, -4.015], [-2.007, 8.5, -4.015], [-6.022, 8.5, -4.015], [2.007, 2.833, -4.015], [-2.007, 2.833, -4.015], [-8.029, 9.911, -4.015], [-4.015, 4.245, -4.015], [-4.015, 9.911, -4.015], [-8.029, 15.578, -4.015], [0.0, 4.245, -4.015], [-8.029, 11.333, -2.007], [-6.022, 12.756, -2.007], [-4.015, 5.667, -2.007], [-2.007, 7.089, -2.007], [-4.015, 11.333, -2.007], [-6.022, 7.089, -2.007], [4.015, 5.667, -2.007], [-10.037, 12.756, -2.007], [0.0, 5.667, -2.007], [2.007, 7.089, -2.007], [-6.022, 14.167, 0.0], [-2.007, 8.5, 0.0], [-6.022, 8.5, 0.0], [2.007, 2.833, 0.0], [-2.007, 2.833, 0.0], [-8.029, 9.911, 0.0], [-4.015, 4.245, 0.0], [-4.015, 9.911, 0.0], [-8.029, 15.578, 0.0], [0.0, 4.245, 0.0], [-8.029, 11.333, 2.007], [-6.022, 12.756, 2.007], [-4.015, 5.667, 2.007], [-2.007, 7.089, 2.007], [-4.015, 11.333, 2.007], [-6.022, 7.089, 2.007], [4.015, 5.667, 2.007], [-10.037, 12.756, 2.007], [0.0, 5.667, 2.007], [2.007, 7.089, 2.007], [-6.022, 14.167, 4.015], [-2.007, 8.5, 4.015], [-6.022, 8.5, 4.015], [2.007, 2.833, 4.015], [-2.007, 2.833, 4.015], [-8.029, 9.911, 4.015], [-4.015, 4.245, 4.015], [-4.015, 9.911, 4.015], [-8.029, 15.578, 4.015], [0.0, 4.245, 4.015], [-8.029, 11.333, 6.022], [-6.022, 12.756, 6.022], [-4.015, 5.667, 6.022], [-2.007, 7.089, 6.022], [-4.015, 11.333, 6.022], [-6.022, 7.089, 6.022], [4.015, 5.667, 6.022], [-10.037, 12.756, 6.022], [0.0, 5.667, 6.022], [2.007, 7.089, 6.022], [-4.033, 4.204, 7.985], [-8.029, 9.899, 8.006], [0.006, 4.259, 8.023], [-4.022, 9.917, 8.027], [-8.014, 15.599, 8.037], [-10.026, 14.195, 8.001], [-1.996, 2.835, 8.031], [-6.019, 8.49, 8.04], [-2.037, 8.477, 8.04], [-6.026, 14.158, 8.045], [-8.029, 11.347, 9.974], [-4.056, 5.588, 9.984], [0.007, 5.684, 10.028], [-4.008, 11.336, 10.034], [-7.998, 17.05, 10.033], [-10.005, 12.801, 9.996], [-2.055, 7.017, 10.019], [-6.013, 7.077, 10.053], [2.023, 7.109, 10.049], [-6.022, 12.758, 10.074], [-8.04, 9.854, 11.926], [-0.073, 9.748, 11.935], [-10.008, 14.295, 11.94], [-3.982, 9.886, 12.019], [0.02, 4.337, 12.058], [-7.992, 15.682, 12.068], [-6.001, 8.495, 12.077], [-1.948, 2.849, 12.069], [-2.075, 8.316, 12.088], [-6.063, 14.159, 12.115], [-8.041, 11.463, 13.702], [-4.265, 5.62, 13.792], [-9.964, 12.988, 13.961], [-11.888, 11.507, 14.064], [-4.033, 11.128, 14.139], [-2.145, 6.864, 14.129], [-6.064, 12.813, 14.168], [-6.022, 7.279, 14.189], [0.126, 5.573, 14.248], [2.09, 7.333, 14.222], [-0.899, 9.685, 15.666], [-8.286, 10.066, 15.865], [-3.603, 8.617, 16.158], [-2.073, 4.557, 16.309], [-4.061, 12.911, 16.501], [-6.895, 15.756, 16.545], [-8.576, 12.912, 16.547], [2.156, 5.75, 16.675], [0.497, 2.915, 17.473], [-6.117, 10.492, 17.487], [-0.455, 7.519, 17.476], [-5.184, 5.847, 17.617], [-11.204, 11.797, 18.986], [-6.457, 12.773, 19.388], [-5.691, 8.399, 19.56], [0.004, 5.034, 19.491], [-0.764, 9.476, 19.735], [-2.822, 6.724, 19.983], [-3.559, 11.204, 20.093], [-8.588, 10.01, 19.902], [-9.195, 14.644, 20.0], [2.087, 7.83, 19.987], [-5.218, 6.142, 22.39], [-6.114, 10.653, 22.143], [-6.816, 15.244, 22.342], [0.423, 2.778, 22.29], [-0.41, 7.243, 22.328], [-3.291, 8.915, 22.365], [-4.036, 13.537, 22.336], [-8.908, 12.312, 22.295], [2.329, 5.53, 22.316], [-2.41, 4.417, 22.306], [-5.639, 8.355, 24.746], [-6.396, 12.996, 24.711], [-11.234, 11.804, 24.749], [-0.014, 4.959, 24.787], [-0.829, 9.517, 24.784], [-3.679, 11.199, 24.694], [-8.337, 10.166, 24.75], [-9.23, 14.636, 24.742], [1.973, 7.804, 24.753], [-2.804, 6.664, 24.758], [-3.169, 8.963, 27.121], [-4.106, 13.456, 27.11], [-8.837, 12.4, 27.177], [2.344, 5.564, 27.188], [-2.339, 4.444, 27.188], [-6.003, 10.701, 27.22], [-6.833, 15.207, 27.118], [0.393, 2.749, 27.173], [-0.403, 7.24, 27.267], [-5.221, 6.089, 27.132], [-3.575, 11.198, 29.458], [-8.462, 10.084, 29.452], [-9.245, 14.677, 29.554], [2.026, 7.873, 29.565], [-2.835, 6.709, 29.521]]}}], "notes_on_the_results": {"notes": ["in its cell the two crystals have mixed, so the interface isn't abrupt: the barrier there is that of the mixed layer found, and not of the contact's own crystal and face, and the interface energy includes the heat of that reaction, as far as this thin cell and short search let it go", "the search could add or remove atoms at the chemical potentials given, as if from a reservoir, and the interface energy includes what that gained; had the two crystals been their only source, with pure elements left over or the alloy's proportions shifted, the same cells would give 0.81 J/m², or less if those elements reacted in turn"]}, "run_times": ["structure search with the learned potential PET-MAD (224 atoms): 1,037 s on 16 vCPUs (AMD EPYC).", "r²SCAN relaxation in our DFT code (224 atoms): 258 s on 60 vCPUs (AMD EPYC).", "r²SCAN single point in our DFT code (224 atoms): 846 s on 60 vCPUs (AMD EPYC)."]}